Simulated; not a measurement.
{"formula": "Y3MnNi8", "space_group": "R3m", "property": "orbital make-up of the electronic states", "method": {"name": "r²SCAN, with Löwdin's projections of the states", "program": "our DFT code", "known_error": "In our tests on 61 crystals, our DFT code and VASP agreed within 0.05 eV on a centre and 1 point on a share nine times in ten, but another choice of orbitals often changes a share by 10 to 60% of itself, and typically moves a centre by 0.1 eV, or by 0.3 for an early metal's d and 0.7 for a metal's p."}, "notes": ["Our DFT code projects the states on free atoms' orbitals, made orthogonal by Löwdin's method, and our own script averages over energy, so counts and shares are approximate.", "A shell's centre is the mean energy of the middle 80% of its filled states, over all its element's atoms, and its marks are the means around their 10% and 90% points. Its count includes its share of the bonds, so a formally empty shell has one too.", "Energies are from the Fermi level, and states are counted down to −12 eV, or −17 for Y 4d. A shell may have gaps between its marks, so its centre is a mean and needn't be a level. Weight in a distant band can pull a mark far out, and the centre too.", "Densities of states are of both spins, and are converged to about 5%, except beside narrow peaks and in dips. Those at the Fermi level are averaged over about 0.1 eV, so beside a steep edge they take in its tail.", "The rest of the states lies in shells that aren't named, such as most elements' outer s, or in no orbital, as between the atoms. Most metals' empty p shells aren't projected on, so their neighbours' counts and shares take in part of that weight.", "The d shell of Y is wide enough to take in part of the neighbours' states, so its weight in the filled states and at the Fermi level can be too high.", "The remaining notes are on the crystal's structure and ground state.", "r²SCAN can give a metal moments that are too large, or that the real one lacks, and can choose the wrong order."], "structure": {"cell": {"a": 4.951, "c": 24.34}, "sites": [["Y", "3a", 0, 0, 0], ["Y", "3a", 0, 0, 0.1284], ["Y", "3a", 0, 0, 0.5129], ["Mn", "3a", 0, 0, 0.6346], ["Ni", "3a", 0, 0, 0.3171], ["Ni", "3a", 0, 0, 0.8175], ["Ni", "9b", 0.1681, 0.8319, 0.3993], ["Ni", "9b", 0.168, 0.832, 0.9025]], "relaxed_in": "r²SCAN", "starting_structure": "a calculated one from the Alexandria database"}, "values": {"filled_shells": {"Y 4d": {"electrons_per_atom": 2.4, "centre_eV": -2.63, "lower_mark_eV": -4.7, "upper_mark_eV": -0.6}, "Mn 3d": {"electrons_per_atom": 5.5, "centre_eV": -3.38, "lower_mark_eV": -4.3, "upper_mark_eV": -1.5}, "Ni 3d": {"electrons_per_atom": 8.9, "centre_eV": -1.9, "lower_mark_eV": -3.3, "upper_mark_eV": -0.7}}, "states_at_the_fermi_level_per_eV_per_atom": 0.57, "mean_states_per_eV_per_atom_in_ranges_from_the_fermi_level": {"−1.5 to 0 eV": 1.68, "−0.3 to 0 eV": 0.87, "0 to 0.3 eV": 0.49, "0 to 1.5 eV": 0.67}, "shares_at_the_fermi_level_percent": {"Ni 3d": 63, "Y 4d": 14, "Mn 3d": 3, "the rest": 19}, "states_at_the_fermi_level_per_eV_per_atom_of_its_element": {"Y 4d": 0.32, "Mn 3d": 0.22, "Ni 3d": 0.55}}, "ground_state": {"method": "r²SCAN", "program": "our DFT code", "energy_above_hull_meV_per_atom": 14, "magnetic_order": "ferromagnetic"}, "notes_on_the_results": {"notes": ["Within 1.5 eV of the Fermi level the density of states, per eV and atom and averaged over about 0.1 eV, is highest (2.92) at −1.00 eV. It stays above half of that from −2.98 to −0.83 eV, which reaches beyond those 1.5 eV. Within 1.5 eV of the Fermi level it is lowest (0.47) at +0.15 eV."]}, "run_times": {"this_property": ["Our DFT code, r²SCAN single point with density of states (12 atoms, 9×9×9 k-mesh, 16×16×16 k-mesh for the density of states, spin-polarised): 2.5 min on 16 vCPUs (AMD EPYC)."]}}